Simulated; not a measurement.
{"formula": "C7H6FNO4", "space_group": "C2/c", "property": "lattice thermal conductivity", "of": {"temperature_K": 300}, "method": {"name": "the phonons' Boltzmann equation by relaxation times, with three-phonon and isotope scattering, and wave-like tunnelling between branches, on forces from r²SCAN+rVV10", "program": "The DFT code and phono3py 4.13, with our own scripts for the force constants", "known_error": "In our tests near 300 K, some in PBEsol, crystals that were too anharmonic for this method or had imaginary modes came out at 0.3 to 4 times the measured value."}, "notes": ["Hydrogen's zero-point motion is large, and its effect on the force constants is left out. An element's sites are numbered in the order in which the structure lists them.", "Wavevectors q are in the reciprocal axes of the conventional cell.", "The remaining notes are on the crystal's structure and ground state.", "In a crystal of molecules, the gap in r²SCAN+rVV10 was typically 35 to 45% narrower than by G₀W₀ in our tests."], "caution": "Some of these results are doubtful; see the notes after them.", "structure": {"cell": {"a": 11.403, "b": 11.429, "c": 5.861, "beta": 107.17}, "sites": [["C", "4e", 0, 0.085, 0.25], ["C", "8f", 0.1006, 0.2667, 0.2355], ["C", "8f", 0.1033, 0.1456, 0.2366], ["C", "8f", 0.2154, 0.0799, 0.2308], ["H", "4e", 0, -0.0099, 0.25], ["H", "4e", 0, 0.4158, 0.25], ["H", "8f", 0.1147, 0.3986, 0.7604], ["H", "8f", 0.1765, 0.3213, 0.2253], ["O", "8f", 0.1915, 0.3513, 0.7619], ["O", "8f", 0.2163, 0.0266, 0.7229], ["N", "4e", 0, 0.3227, 0.25], ["F", "4e", 0, 0.547, 0.25]], "relaxed_in": "r²SCAN+rVV10", "starting_structure": "a measured one from the Crystallography Open Database"}, "values": {"conductivity_W_per_m_K": null}, "ground_state": {"method": "r²SCAN+rVV10", "program": "dft", "energy_above_hull_meV_per_atom": 161, "magnetic_order": "none"}, "notes_on_the_results": {"notes": ["The conductivity isn't settled, since the fitted force constants give imaginary phonons, among them a long sound wave of 4i cm⁻¹ at q = (0, 0, 1/7) (in the Brillouin zone of C2/c), moving the atoms mostly along a, with 45% of its kinetic energy on C (13% on C4 and 13% on C3), 35% on O (17% on O2 and 17% on O1) and 10% on F, which may be the fit's error or a real instability.", "With the imaginary modes simply left out, phono3py gives 1.1 W/(m K) at 300 K, as a mean over directions, with principal values from 0.53 to 1.6. That is by relaxation times and tunnelling, and without four-phonon scattering. It may be far off, and counts as no value. In our test in DFT, five real crystals with modes of up to 110i cm⁻¹ came out at 0.3 to 1.9 times their measured conductivities.", "In its harmonic spectrum, by frozen waves, a mode at Γ or on the zone's boundary is too soft, beside the calculation's noise, to be sure of its frequency or that it's real.", "The remaining notes are on the crystal's structure and ground state.", "Its volume ends 6% smaller than in the measured structure from which it began. The calculation leaves out thermal and zero-point expansion."]}, "run_times": {"this_property": ["Drawing of randomly displaced supercells: 7 s on 4 vCPUs (AMD EPYC).", "r²SCAN+rVV10 single point, 74 runs: from 5 s (114 atoms, 4 k-points) to 38 s (190 atoms, 4 k-points) on 16 vCPUs, summing to 20 min.", "r²SCAN DFPT permittivity and Born charges with their ground state (38 atoms, 30 k-points, further k-points of its own for the field's response): 26 s on 16 vCPUs (Intel Xeon).", "phono3py, harmonic phonons, after a fit of force constants to given forces (38 atoms, 126 q-points): 9.1 min on 16 vCPUs (Intel Xeon).", "phono3py, phonon Boltzmann transport by relaxation times with three-phonon scattering, after a fit of force constants to given forces (38 atoms, 126 q-points): 12 min on 16 vCPUs (Intel Xeon).", "Together these used 11 vCPU-hours."]}}